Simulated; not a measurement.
{"formula": "Mg4CrPd15", "space_group": "P4/mmm", "property": "relaxed structure and formation energy", "method": {"name": "r²SCAN", "program": "dft", "known_error": "On magnetic metals in our tests, it missed measured formation enthalpies by 0.08 eV per atom and volumes by 2% on average. Its competing phases and elements may have used any of our builds. Put on one zero, their energies agreed within 0.13 meV per atom in nine of ten, but about one magnetic run in fifty ended in another state."}, "notes": ["A learned potential took the relaxation's first steps, and DFT finished it. No distortion of lower symmetry was looked for, except any that an order of spins or orbitals brings, so the crystal may be unstable against one.", "The hull is built from a list of measured and predicted phases of these elements, in the same method. Most of those were relaxed by a learned potential and then loosely by DFT, which in a few left the potential's cell as it was.", "In our tests the cohesive energies of 22 transition metals missed by 0.4 eV per atom on average, and a compound carries its elements' errors in proportion.", "The states at the Fermi level are averaged over about 0.1 eV.", "A label such as Mg1 counts that element's sites, in the structure's order.", "Our list of phases has no other structure of this formula, so none was compared.", "r²SCAN puts the magnetic metals Cr, Fe and Co too low in energy beside many of their compounds, so one that has been made can seem unstable, most of all where that element is among its competing phases. In our tests, the formation energies of CoSb, Co₂P, Zr₂Co, HfCo₂, FeGe, FeSi and Cr₃Si lay about 0.1 to 0.2 eV per atom above measured ones, but those of Pt's alloys with Cr or Fe (CrPt₃, FePt, FePt₃ and Fe₃Pt) lay about as far below.", "r²SCAN can give a metal moments that are too large, or that the real one lacks, and can choose the wrong order."], "structure": {"cell": {"a": 3.92, "c": 19.666}, "sites": [["Mg", "2g", 0, 0, 0.1991], ["Mg", "2g", 0, 0, 0.3993], ["Cr", "1a", 0, 0, 0], ["Pd", "1c", 0.5, 0.5, 0], ["Pd", "2e", 0, 0.5, 0.5], ["Pd", "2h", 0.5, 0.5, 0.1985], ["Pd", "2h", 0.5, 0.5, 0.3997], ["Pd", "4i", 0, 0.5, 0.0979], ["Pd", "4i", 0, 0.5, 0.2991]], "relaxed_in": "r²SCAN", "before_relaxation": {"source": "a calculated one from the Alexandria database", "space_group": "P4/mmm", "cell": {"a": 3.951, "c": 19.852}, "sites": [["Mg", "2g", 0, 0, 0.1988], ["Mg", "2g", 0, 0, 0.3991], ["Cr", "1a", 0, 0, 0], ["Pd", "1c", 0.5, 0.5, 0], ["Pd", "2e", 0, 0.5, 0.5], ["Pd", "2h", 0.5, 0.5, 0.1979], ["Pd", "2h", 0.5, 0.5, 0.3996], ["Pd", "4i", 0, 0.5, 0.0968], ["Pd", "4i", 0, 0.5, 0.2988]]}}, "values": {"formation_energy_eV_per_atom": -0.403, "energy_above_hull_meV_per_atom": 6, "cohesive_energy_eV_per_atom": 3.99, "band_gap_eV": 0.0, "states_at_fermi_level_per_eV_per_atom": 0.94, "unenhanced_sommerfeld_coefficient_mJ_per_K2_per_mol_of_atoms": 2.22, "density_g_per_cm3": 9.59, "volume_Å3_per_atom": 15.11, "magnetic_order": "antiferromagnetic", "kind_of_order_is_decided_in_this_method": true, "net_moment_μB_per_formula_unit": 0.0, "dimensions_of_bonding": 3, "is_polar": false, "nearest_neighbours_Å": {"Cr–Pd": 2.75, "Pd–Pd": 2.75, "Mg–Pd": 2.77}, "neighbours": {"Mg1 and Mg2": "12 Pd at 2.77 to 2.79 Å [cuboctahedron]", "Cr": "12 Pd (8 at 2.75 and 4 at 2.77 Å) [cuboctahedron]", "Pd1": "8 Pd at 2.75 Å and 4 Cr at 2.77 Å [cuboctahedron]", "Pd2, Pd3, Pd4 and Pd6": "8 Pd at 2.77 to 2.79 Å and 4 Mg at 2.77 to 2.79 Å [cuboctahedron]", "Pd5": "2 Cr at 2.75 Å, 8 Pd (2 at 2.75, 4 at 2.77 and 2 at 2.78 Å) and 2 Mg at 2.79 Å [cuboctahedron]"}, "shortest_distances_of_other_pairs_Å": {"Mg–Cr": 3.92, "Mg–Mg": 3.92, "Cr–Cr": 3.92}, "lowest_mixture_of_other_formulas": [{"formula": "MgPd3", "space_group": "I4/mmm", "share_of_atoms": 0.8, "formation_energy_eV_per_atom": -0.471, "structure_is_from": "the Materials Project"}, {"formula": "CrPd3", "space_group": "Pm-3m", "share_of_atoms": 0.2, "formation_energy_eV_per_atom": -0.161, "structure_is_from": "the Materials Project"}], "energy_above_that_mixture_meV_per_atom": 6}, "notes_on_the_results": {"notes": ["The formation energy is relative to hcp Mg, antiferromagnetic bcc Cr and fcc Pd (ferromagnetic in r²SCAN, unlike the real metal; the moments lower that metal by about 10 meV per Pd atom)."]}, "run_times": {"relaxation_and_ground_state": ["The learned potential PET-OMat, first guess at the structure, which DFT may not use (20 atoms): 7 s on 4 vCPUs (Intel Xeon).", "r²SCAN single point (20 atoms, 32 k-points, spin-polarised): 35 s on 4 vCPUs (Intel Xeon).", "r²SCAN single point, 11 runs (spin-polarised): from 7 s (20 atoms, 144 k-points, light settings) to 3.1 min (40 atoms, 200 k-points) on 16 vCPUs, summing to 11 min.", "r²SCAN relaxation (20 atoms, 128 k-points, spin-polarised, 5 steps): 60 s on 16 vCPUs (Intel Xeon).", "r²SCAN single point with band energies (40 atoms, 200 k-points, bands at 62 k-points, spin-polarised): 3.9 min on 16 vCPUs (Intel Xeon).", "Together these used 4.2 vCPU-hours."]}}